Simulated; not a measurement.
{"formula": "Mg6Pd2In", "space_group": "Immm", "property": "orbital make-up of the electronic states", "method": {"name": "r²SCAN, with Löwdin's projections of the states", "program": "our DFT code", "known_error": "In our tests on 61 crystals, our DFT code and VASP agreed within 0.05 eV on a centre and 1 point on a share nine times in ten, but another choice of orbitals often changes a share by 10 to 60% of itself, and typically moves a centre by 0.1 eV, or by 0.3 for an early metal's d and 0.7 for a metal's p."}, "notes": ["Our DFT code projects the states on free atoms' orbitals, made orthogonal by Löwdin's method, and our own script averages over energy, so counts and shares are approximate.", "A shell's centre is the mean energy of the middle 80% of its filled states, over all its element's atoms, and its marks are the means around their 10% and 90% points. Its count includes its share of the bonds, so a formally empty shell has one too.", "Energies are from the Fermi level, and states are counted down to −12 eV, or −17 for In 5s and In 5p. A shell may have gaps between its marks, so its centre is a mean and needn't be a level. Weight in a distant band can pull a mark far out, and the centre too.", "Densities of states are of both spins, and are converged to about 5%, except beside narrow peaks and in dips. Those at the Fermi level are averaged over about 0.1 eV, so beside a steep edge they take in its tail.", "These states are calculated without spin–orbit coupling, which would split In 5p."], "caution": "Some of these results are doubtful; see the notes after them.", "structure": {"cell": {"a": 8.543, "b": 8.739, "c": 9.77}, "sites": [["Mg", "8l", 0, 0.1962, 0.1606], ["Mg", "8m", 0.2949, 0, 0.2479], ["Mg", "8n", 0.3141, 0.2967, 0], ["Pd", "4e", 0.1749, 0, 0], ["Pd", "4i", 0, 0, 0.3593], ["In", "2b", 0, 0.5, 0.5], ["In", "2d", 0.5, 0, 0.5]], "relaxed_in": "r²SCAN", "starting_structure": "a calculated one from the Alexandria database"}, "values": {"filled_shells": {"Pd 4d": {"electrons_per_atom": 9.7, "centre_eV": -3.41, "lower_mark_eV": -4.3, "upper_mark_eV": -2.4}, "In 5s": {"electrons_per_atom": 1.6, "centre_eV": -5.96, "lower_mark_eV": -7.7, "upper_mark_eV": -2.1}, "In 5p": {"electrons_per_atom": 3.6, "centre_eV": -2.61, "lower_mark_eV": -5.0, "upper_mark_eV": -0.5}}, "states_at_the_fermi_level_per_eV_per_atom": 0.32, "mean_states_per_eV_per_atom_in_ranges_from_the_fermi_level": {"−1.5 to 0 eV": 0.37, "−0.3 to 0 eV": 0.36, "0 to 0.3 eV": 0.31, "0 to 1.5 eV": 0.33}, "shares_at_the_fermi_level_percent": {"In 5p": 17, "Pd 4d": 7, "In 5s": 2, "the rest": 74}, "states_at_the_fermi_level_per_eV_per_atom_of_its_element": {"Pd 4d": 0.1, "In 5s": 0.048, "In 5p": 0.5}}, "ground_state": {"method": "r²SCAN", "program": "our DFT code", "energy_above_hull_meV_per_atom": 21, "magnetic_order": "none"}, "notes_on_the_results": {"notes": ["Within 1.5 eV of the Fermi level the density of states, per eV and atom and averaged over about 0.1 eV, is highest (0.44) at −0.35 eV. Within 1.5 eV of the Fermi level it is lowest (0.26) at +0.95 eV.", "The rest of the states lies in shells that aren't named, such as most elements' outer s, or in no orbital, as between the atoms. At the Fermi level it is so large that the named shells are a poor description. Most metals' empty p shells aren't projected on, so their neighbours' counts and shares take in part of that weight."]}, "run_times": {"this_property": ["Our DFT code, r²SCAN single point with density of states (18 atoms, 6×6×6 k-mesh, 11×11×11 k-mesh for the density of states): 77 s on 16 vCPUs (AMD EPYC)."]}}